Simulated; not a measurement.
{"formula": "Cs3Na2SnP3", "space_group": "Cmce", "property": "lattice thermal conductivity", "of": {"temperature_K": 600}, "method": {"name": "the phonons' Boltzmann equation with three-phonon, four-phonon and isotope scattering, and wave-like tunnelling between branches, on forces from r²SCAN+rVV10", "program": "The DFT code, phono3py 4.13 and FourPhonon 1.3, with our own scripts for the force constants", "known_error": "In our tests near 300 K, some in PBEsol, crystals that were too anharmonic for this method or had imaginary modes came out at 0.3 to 4 times the measured value."}, "notes": ["The crystal is taken as perfectly ordered, and any mixing of its elements on one kind of site, as in a solid solution, would usually lower the conductivity, and greatly if their masses differ widely.", "An element's sites are numbered in the order in which the structure lists them.", "Wavevectors q are in the reciprocal axes of the conventional cell.", "The values leave out spin–orbit coupling.", "The remaining notes are on the crystal's structure and ground state.", "The gap in r²SCAN+rVV10 is typically 20 to 30% too narrow, by our tests."], "caution": "Some of these results are doubtful; see the notes after them.", "structure": {"cell": {"a": 20.296, "b": 6.809, "c": 16.146}, "sites": [["Cs", "8f", 0, 0.2245, 0.1823], ["Cs", "16g", 0.1674, 0.2228, 0.8239], ["Na", "8d", 0.0805, 0, 0], ["Na", "8d", 0.2451, 0, 0], ["Sn", "8d", 0.4121, 0, 0], ["P", "8f", 0, 0.2015, 0.4164], ["P", "16g", 0.1577, 0.2192, 0.5924]], "relaxed_in": "r²SCAN+rVV10", "starting_structure": "a calculated one from the Materials Project"}, "values": {"conductivity_W_per_m_K": null}, "ground_state": {"method": "r²SCAN+rVV10", "program": "dft", "energy_above_hull_meV_per_atom": 0, "magnetic_order": "none"}, "notes_on_the_results": {"notes": ["The conductivity isn't settled, since in displacements as large as thermal motion's at 600 K the cubic forces are 34.9% of the harmonic ones, and we trust force constants of the lattice at rest only up to 30%. Its phonons' widths are on average 5.5% of their frequencies. The fitted force constants give no imaginary phonon.", "The solution itself came to 0.49 W/(m K), as a mean over directions. That and the figures below may be far off, and count as no values. In our tests, crystals that were too anharmonic mostly came out at 0.4 to 0.9 times their measured conductivities, but CuI at 4 times. The force constants were fitted to the forces in 40 randomly displaced supercells, with Born charges found by perturbation theory with r²SCAN.", "By direction, the solution came to 0.55 W/(m K) along a, 0.56 along b and 0.36 along c.", "The heat capacity is 1.32 MJ/(m³ K). In displacements as large as classical thermal motion's, the cubic forces are 35% of the harmonic ones. The strongest bonds set that figure, which says little of a loosely held atom. Over all the modes, most of which carry little heat, the phonons' widths are on average 5.5% of their frequencies. Four-phonon collisions make 21% of the scattering of those that carry the heat.", "Half of the heat is carried by phonons below 26 cm⁻¹, and nine tenths below 114, in a spectrum that reaches 310. Half is carried by free paths of over 12 nm, in modes that hold 0.61% of the heat capacity. Half is carried by phonons that are faster than 1.7 km/s, and half by those that live longer than 5.8 ps. These medians follow whichever modes still carry the heat, so more scattering can raise them.", "By frequency, in steps of 20 cm⁻¹ from zero, the shares of the heat are 31, 45, 9, 2, 3, 1, 2, 1, 1 and 1%, with 5% above 200. By branch, counted from the lowest at each wavevector, the first 6 carry 20, 23, 13, 6, 13 and 1%, and the other 102 together 25%.", "These are the 8 modes with the largest shares of the heat on this mesh of 126 wavevectors, each with its number of equivalent wavevectors, its frequency, speed and lifetime, and their joint share: branch 5 at q = (0, 0, 1/3), ×2, 21 cm⁻¹, 2.6 km/s, 16 ps, 4.0%; branch 3 at q = (1/3, 0, 0), ×2, 19 cm⁻¹, 3.3 km/s, 13 ps, 3.5%; branch 5 at q = (1/3, 1/7, 1/3), ×8, 34 cm⁻¹, 2.6 km/s, 5.0 ps, 3.5%; branch 2 at q = (1/3, 0, 0), ×2, 12 cm⁻¹, 2.0 km/s, 31 ps, 3.3%; branch 3 at q = (0, 1/7, 0), ×2, 23 cm⁻¹, 3.1 km/s, 8.4 ps, 2.9%; branch 1 at q = (1/3, 1/7, 1/3), ×8, 19 cm⁻¹, 1.6 km/s, 12 ps, 2.9%; branch 2 at q = (0, 1/7, 0), ×2, 14 cm⁻¹, 2.0 km/s, 20 ps, 2.8%; branch 2 at q = (1/3, 0, 1/3), ×4, 16 cm⁻¹, 1.7 km/s, 17 ps, 2.8%. The modes nearest Γ also stand for the longer waves that the mesh misses, so their shares, and those of the lowest frequencies, depend on the mesh. The four-phonon rates are sampled at random, so the lifetime and share of a mode that is scattered mostly that way can be far off.", "It would be 22% higher without four-phonon scattering, the same with one isotope of each element, and the same by relaxation times. Tunnelling between modes gives 32% of it, or 0.15 W/(m K), which is left out of the shares of the heat above. Our own correction for the longest sound waves, which phono3py's mesh samples poorly, gives 12% of the conductivity. In grains of 100 nm, whose walls scatter every phonon, it is 0.44 W/(m K), or 90% as much. That includes 0.15 W/(m K) of tunnelling, which was calculated again with the walls' scattering added to the modes' widths. Of the heat in those grains, tunnelling aside, half is carried below 28 cm⁻¹ and nine tenths below 131, and the lowest three branches carry 52%. With tunnelling, the conductivity within such a grain is 0.49 W/(m K) along a, 0.51 along b and 0.31 along c. Tunnelling isn't calculated again for the mean values without four-phonon scattering and with one isotope of each element, but is held at 0.15 W/(m K).", "By the fitted force constants, the lowest optical mode at Γ is 25 cm⁻¹, moving the atoms mostly along a, with 43% of its kinetic energy on Cs (24% on Cs1 and 19% on Cs2), 27% on Sn and 20% on P (13% on P2); and the lowest mode of the waves that double the cell, at q = (0, 0, 1/2), is 15 cm⁻¹, moving the atoms mostly along a, with 58% of its kinetic energy on Cs (37% on Cs2 and 21% on Cs1), 20% on Sn and 15% on P (10% on P2). Under 40 cm⁻¹ the fit can be off by tens of cm⁻¹, and can hide a weak instability. A mode can be low because its atoms are heavy, so these shares needn't show which atom is held most loosely.", "At 600 K its phonons are strongly damped. Heat then also shifts their frequencies, which is left out, and can change the value by a third or more.", "A separate calculation of its harmonic spectrum, by frozen waves, found no imaginary mode at its own wavevectors."]}, "run_times": {"this_property": ["Drawing of randomly displaced supercells: 2 s on 4 vCPUs (AMD EPYC).", "r²SCAN+rVV10 single point, 44 runs: from 16 s (108 atoms, 2 k-points) to 4.0 min (180 atoms, 2×2×2 k-mesh) on 16 vCPUs, summing to 40 min.", "r²SCAN DFPT permittivity and Born charges with their ground state (36 atoms, 16 k-points, further k-points of its own for the field's response): 2.4 min on 16 vCPUs (Intel Xeon).", "phono3py and FourPhonon, phonon Boltzmann transport with three-phonon scattering and randomly sampled four-phonon processes, after a fit of force constants to given forces (36 atoms, 126 three-phonon q-points): 7.8 min on 16 vCPUs (Intel Xeon).", "Together these used 13 vCPU-hours."]}}